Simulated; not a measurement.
{"formula": "TmAsS", "space_group": "Pnma", "property": "electric field gradients and quadrupole couplings", "method": {"name": "r²SCAN", "program": "our DFT code", "known_error": "These runs use's own PAW data, which differ from the ground state's."}, "notes": ["The gradients are for atoms at rest. Vzz is the tensor's principal value of largest size. A coupling is the size of eQVzz/h, for the isotope's tabulated quadrupole moment Q (Stone, IAEA, INDC(NDS)-0833, 2021).", "In our tests on five metals of lanthanides with 4f in the core, each relaxed in both codes, our DFT code's and VASP's gradients at atoms other than the lanthanide and Pt differed by up to a quarter, and small ones and their asymmetries by more.", "Any hyperfine field from the 4f moments of Tm is left out.", "The remaining notes are on the crystal's structure and ground state.", "Tm is calculated as trivalent, with its 4f electrons held in the core, so their moment and levels are left out. Its PAW file is pslibrary's, regenerated with an added f projector that was set by agreement with VASP.", "Tm's empty 4f level may really lie below the conduction band, and narrow the gap."], "caution": "Some of these results are doubtful; see the notes after them.", "structure": {"cell": {"a": 16.728, "b": 3.768, "c": 3.791}, "sites": [["Tm", "4c", 0.1457, 0.25, 0.2365], ["As", "4c", 0.001, 0.25, 0.7227], ["S", "4c", 0.3127, 0.25, 0.2388]], "relaxed_in": "r²SCAN", "starting_structure": "a calculated one from the Materials Project"}, "values": {"sites": {"Tm": {"Vzz_1e21_V_per_m2": null}, "As": {"Vzz_1e21_V_per_m2": -30.0, "asymmetry": 0.14, "Vzz_axis": "along a", "isotope": "75As", "quadrupole_coupling_size_MHz": 225, "highest_NQR_line_MHz": 113}, "S": {"Vzz_1e21_V_per_m2": -2.66, "asymmetry": 0.12, "isotope": "33S", "quadrupole_coupling_size_MHz": 4.47, "highest_NQR_line_MHz": 2.24}}}, "ground_state": {"method": "r²SCAN", "program": "our DFT code", "energy_above_hull_meV_per_atom": 0, "magnetic_order_without_4f_moments": "none"}, "notes_on_the_results": {"notes": ["In 10²¹ V/m², Vzz comes out as +3.03 (asymmetry 0.29) at Tm. That isn't given as a value, since the 4f electrons are frozen as a round shell, which leaves out their own gradient.", "Among the atoms of As, Vzz lies along 2 different directions.", "By Löwdin's projections in our DFT code, As's p orbital along the axis of Vzz holds 1.46 electrons, and the two across it 1.00 each on average. These counts move charge from anions to cations, so they compare only between sites with like neighbours, and to about 0.03 electron. In our tests such counts followed large changes of a gradient, but not always those of about 10%.", "At S, a coarser mesh of k-points may change the gradient by up to a quarter, or by 0.04 × 10²¹ V/m² where it is small.", "The remaining notes are on the crystal's structure and ground state.", "Only estimates put some other structures of this formula higher, so one may still be lower. They rest partly on a stored DFT result in VASP's r²SCAN, shifted by a fit to the scale of our DFT code's r²SCAN, and partly on a structure that a learned potential relaxed, and DFT didn't.", "The ground state's bands, in r²SCAN, touch or overlap only slightly, and that functional can close a real gap."]}, "run_times": {"this_property": ["Our DFT code, r²SCAN single point with electric field gradients (12 atoms, 780 k-points): 1.7 min on 4 vCPUs (Intel Xeon).", "Our DFT code, r²SCAN single point with electric field gradients on a coarser k-mesh as a check (12 atoms, 392 k-points): 38 s on 4 vCPUs (Intel Xeon).", "Our DFT code, r²SCAN single point (12 atoms, 180 k-points): 20 s on 4 vCPUs (AMD EPYC).", "Together these used 11 vCPU-minutes."]}}